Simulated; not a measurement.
{"formula": "NaC3O3N3H3Cl", "space_group": "P6_3/mmc", "property": "orbital make-up of the electronic states", "method": {"name": "r²SCAN, with Löwdin's projections of the states", "program": "our DFT code", "known_error": "In our tests on 61 crystals, our DFT code and VASP agreed within 0.05 eV on a centre and 1 point on a share nine times in ten, but another choice of orbitals often changes a share by 10 to 60% of itself, and typically moves a centre by 0.1 eV, or by 0.3 for an early metal's d and 0.7 for a metal's p."}, "notes": ["Our DFT code projects the states on free atoms' orbitals, made orthogonal by Löwdin's method, and our own script averages over energy, so counts and shares are approximate.", "A shell's centre is the mean energy of the middle 80% of its filled states, over all its element's atoms, and its marks are the means around their 10% and 90% points. Its count includes its share of the bonds, so a formally empty shell has one too.", "Energies are from the valence-band top, and states are counted down to −12 eV. A shell may have gaps between its marks, so its centre is a mean and needn't be a level. Weight in a distant band can pull a mark far out, and the centre too.", "The shares of the highest filled and the lowest empty state are means over any states that are degenerate with them. Those within 0.3 eV can differ, since a flatter band nearby can outweigh that state.", "The rest of the states lies in shells that aren't named, such as most elements' outer s, or in no orbital, as between the atoms. Most metals' empty p shells aren't projected on, so their neighbours' counts and shares take in part of that weight.", "The remaining notes are on the crystal's structure and ground state.", "The gap in r²SCAN is typically 20 to 30% too narrow, by our tests."], "caution": "Some of these results are doubtful; see the notes after them.", "structure": {"cell": {"a": 7.673, "c": 6.352}, "sites": [["Na", "2a", 0, 0, 0], ["C", "6h", 0.7718, 0.5436, 0.25], ["O", "6h", 0.8641, 0.7282, 0.25], ["N", "6h", 0.5663, 0.1326, 0.25], ["H", "6h", 0.4883, 0.9766, 0.25], ["Cl", "2c", "1/3", "2/3", 0.25]], "relaxed_in": "r²SCAN", "starting_structure": "a measured one from the Crystallography Open Database"}, "values": {"filled_shells": {"C 2p": {"electrons_per_atom": 1.7, "centre_eV": -6.88, "lower_mark_eV": -11.1, "upper_mark_eV": -4.7}, "O 2p": {"electrons_per_atom": 4.7, "centre_eV": -3.05, "lower_mark_eV": -6.4, "upper_mark_eV": -0.7}, "N 2p": {"electrons_per_atom": 3.9, "centre_eV": -6.0, "lower_mark_eV": -11.3, "upper_mark_eV": -1.1}, "H 1s": {"electrons_per_atom": 0.5, "centre_eV": -7.41, "lower_mark_eV": -10.1, "upper_mark_eV": -4.7}, "Cl 3p": {"electrons_per_atom": 5.7, "centre_eV": -0.4, "lower_mark_eV": -1.1, "upper_mark_eV": -0.1}}, "shares_within_0.3_eV_of_the_valence_band_top_percent": {"Cl 3p": 84, "N 2p": 7, "O 2p": 7, "the rest": 1}, "shares_within_0.3_eV_of_the_conduction_band_bottom_percent": {"C 2p": 55, "O 2p": 22, "N 2p": 14, "the rest": 8}, "shares_of_the_highest_filled_state_percent": {"Cl 3p": 91, "N 2p": 4, "O 2p": 2, "the rest": 2}, "shares_of_the_lowest_empty_state_percent": {"C 2p": 55, "O 2p": 20, "N 2p": 14, "the rest": 11}}, "ground_state": {"method": "r²SCAN", "program": "our DFT code", "energy_above_hull_meV_per_atom": 0, "magnetic_order": "none"}, "notes_on_the_results": {"notes": ["What a shell has below the lowest energy that is counted, as in the 2s bands of N, O and F, is left out, so its count can be short. That limit may run through a band here, so the marks and centres of C 2p, N 2p and H 1s may depend on it."]}, "run_times": {"this_property": ["Our DFT code, r²SCAN single point with density of states (28 atoms, 4×4×4 k-mesh, 9×9×9 k-mesh for the density of states): 13 s on 16 vCPUs (AMD EPYC)."]}}